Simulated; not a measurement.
{"formula": "Cs2Pa2USe6", "space_group": "C2/m", "property": "electric field gradients and quadrupole couplings", "method": {"name": "r²SCAN+rVV10", "program": "dft", "known_error": "In our tests on 74 crystals, none a known magnet or with a U, 83 quadrupole couplings lay typically 10% from the measured ones, but small ones can be far off, and in four salts with nearly degenerate d orbitals Fe's Mössbauer splittings were mostly 1.6 to 3 times too large."}, "notes": ["The gradients are for atoms at rest. Vzz is the tensor's principal value of largest size. A coupling is the size of eQVzz/h, for the isotope's tabulated quadrupole moment Q (Stone, IAEA, INDC(NDS)-0833, 2021). A site's number counts its element's sites in the structure's order.", "Spin–orbit coupling is left out, which can move the gradients at and beside Pa and U. In our tests it moved some heavy elements' by next to nothing, and Bi's in Bi₂Se₃ by over half.", "The gradients are those of the magnetic state, whose order, uneven filling of the orbitals or slight distortion can give a site a gradient or an asymmetry that the structure's symmetry forbids. Where it makes a site's atoms differ, the largest is given. An NQR line leaves out the hyperfine field of that order, which would split it.", "The remaining notes are on the crystal's structure and ground state.", "Few compounds of Pa have been made, so a missing competing phase is likelier than usual.", "A partly filled 5f shell has several states in r²SCAN, and a calculation can end in one that is up to 0.1 eV per atom above the lowest, with another gap and another ranking of the magnetic orders.", "The ground state's moments on protactinium and uranium are the spins alone, without the orbital moments that spin–orbit coupling brings. The real moments on protactinium and uranium, and their order, may be quite different, or they may vanish.", "r²SCAN puts the filled 5f levels of protactinium and uranium too high and the empty ones too low, which can close a gap, and then makes its magnetic order unreliable.", "r²SCAN+rVV10 can give a metal moments that are too large, or that the real one lacks, and can choose the wrong order."], "caution": "Some of these results are doubtful; see the notes after them.", "structure": {"cell": {"a": 7.32, "b": 12.63, "c": 8.873, "beta": 105.55}, "sites": [["Cs", "4g", 0, 0.1675, 0], ["Pa", "4h", 0, 0.3369, 0.5], ["U", "2c", 0, 0, 0.5], ["Se", "4i", 0.2728, 0, 0.3076], ["Se", "8j", 0.229, 0.1701, 0.6868]], "relaxed_in": "r²SCAN+rVV10", "starting_structure": "a calculated one from the Alexandria database"}, "values": {"sites": {"Cs": {"Vzz_1e21_V_per_m2": -10.8, "asymmetry": 0.01, "Vzz_axis": "at 41° to its shortest bond (to Se)", "isotope": "133Cs", "quadrupole_coupling_size_MHz": 0.894, "highest_NQR_line_MHz": 0.192}, "Pa": {"Vzz_1e21_V_per_m2": null}, "U": {"Vzz_1e21_V_per_m2": null}, "Se1": {"Vzz_1e21_V_per_m2": 1.46, "asymmetry": 0.16}, "Se2": {"Vzz_1e21_V_per_m2": 0.77, "asymmetry": 0.86}}}, "ground_state": {"method": "r²SCAN+rVV10", "program": "dft", "energy_above_hull_meV_per_atom": 28, "magnetic_order": "ferromagnetic", "kind_of_order_is_decided_in_this_method": false}, "notes_on_the_results": {"notes": ["In 10²¹ V/m², Vzz comes out as +10.0 (asymmetry 0.11) at Pa and +10.2 (asymmetry 0.15) at U. That isn't given as a value, since the f shell may be partly filled, and this calculation can't be relied on for which of its orbitals are filled.", "At Se1 and Se2, a coarser mesh of k-points may change the gradient by up to a quarter, or by 0.04 × 10²¹ V/m² where it is small.", "Where the asymmetry is near 1, Vzz's sign and axis say little.", "The remaining notes are on the crystal's structure and ground state.", "The magnetic order is undecided, since the lowest states are too close to rank with confidence.", "Spin–orbit coupling takes the ground state's density of states at the Fermi level from 0.27 to 0.36 per eV per atom."]}, "run_times": {"this_property": ["r²SCAN+rVV10 single point with electric field gradients, 2 runs (11 atoms, spin-polarised): 2.7 min (245 k-points) and 7.0 min (504 k-points) on 16 vCPUs (Intel Xeon)."]}}